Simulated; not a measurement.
{"formula": "Cd3Zn2TeSe4", "space_group": "Imm2", "property": "lattice thermal conductivity", "of": {"temperature_K": 300}, "method": {"name": "the phonons' Boltzmann equation with three-phonon, four-phonon and isotope scattering, and wave-like tunnelling between branches, on forces from r²SCAN+rVV10", "program": "The DFT code, phono3py 4.13 and FourPhonon 1.3, with our own scripts for the force constants", "known_error": "In our test of r²SCAN near 300 K on 44 crystals that are bonded in three dimensions, it lay typically 13% above single crystals' measured values and 50% above polycrystals', and one in ten was off by a factor of 2."}, "notes": ["Cd and Zn are ordered here on sites with like surroundings, over which a real sample may mix them at random. The conductivity is the ordered model's. Scattering by disorder is left out, so the disordered alloy's may be several times lower, above all where it mixes unlike masses.", "The conductivity is a mean over directions, for the perfect lattice as it is at 0 K, whether or not that survives to this temperature.", "The force constants were fitted to the forces in 142 randomly displaced supercells, with Born charges found by perturbation theory with r²SCAN.", "The strongest bonds set the cubic forces' share, which says little of a loosely held atom.", "The carriers' medians are weighted by the heat that each mode carries, and that of the free path needn't be the product of the other two. These medians follow whichever modes still carry the heat, so more scattering can raise them.", "Branches are counted from the lowest at each wavevector.", "The phonons' mesh has 990 wavevectors, and a listed mode's share of the heat is that of all its equivalent wavevectors together. The modes nearest Γ also stand for the longer waves that the mesh misses, so their shares, and those of the lowest frequencies, depend on the mesh. The four-phonon rates are sampled at random, so the lifetime and share of a mode that is scattered mostly that way can be far off.", "Tunnelling between branches is in the conductivity, and is left out of the shares of the heat and of the medians.", "The grains' walls are taken to scatter every phonon. The values by axis within one grain have the bulk crystal's tunnelling.", "An element's sites are numbered in the order in which the structure lists them.", "Wavevectors q are in the reciprocal axes of the conventional cell. After ≡ comes the shortest equivalent one.", "The values leave out spin–orbit coupling.", "The remaining notes are on the crystal's structure and ground state.", "Without spin–orbit coupling, a narrow gap in r²SCAN+rVV10 of a compound of Sb, Te, Hg or Tl can be too wide as well as too narrow."], "structure": {"cell": {"a": 4.215, "b": 21.477, "c": 5.929}, "sites": [["Cd", "2a", 0, 0, 0], ["Cd", "4d", 0, 0.3863, 0.0332], ["Zn", "4d", 0, 0.2042, 0.0311], ["Te", "2b", 0, 0.5, 0.804], ["Se", "4d", 0, 0.1101, 0.8001], ["Se", "4d", 0, 0.2904, 0.7558]], "relaxed_in": "r²SCAN+rVV10", "starting_structure": "a calculated one, made by putting other elements into a structure from the Materials Project or the Crystallography Open Database and relaxing it with the learned potential PET-OMat"}, "values": {"conductivity_W_per_m_K": 2.9, "conductivity_by_axis_W_per_m_K": {"a": 3.4, "b": 2.5, "c": 2.8}, "isotopically_pure_conductivity_W_per_m_K": 3.0, "conductivity_in_100_nm_grains_W_per_m_K": 1.7, "conductivity_by_axis_within_one_100_nm_grain_W_per_m_K": {"a": 2.2, "b": 1.3, "c": 1.4}, "frequency_below_which_heat_is_carried_in_100_nm_grains_cm-1": {"50%": 37, "90%": 103}, "percent_of_heat_by_the_lowest_three_branches_in_100_nm_grains": 47, "lattice_thermal_diffusivity_mm2_per_s": 2.0, "isochoric_heat_capacity_MJ_per_m3_K": 1.48, "heat_carriers": {"median_free_path_nm": 90, "median_speed_km_per_s": 1.8, "median_lifetime_ps": 52, "percent_of_heat_capacity_that_carries_half_the_heat": 0.55}, "frequency_below_which_heat_is_carried_cm-1": {"50%": 24, "90%": 88}, "percent_of_heat_by_frequency_cm-1": {"0 to 20": 33, "20 to 40": 39, "40 to 60": 9, "60 to 80": 7, "80 to 100": 6, "100 to 120": 3, "over 120": 3}, "percent_of_heat_by_branch": {"1": 26, "2": 27, "3": 15, "4": 4, "5": 3, "6": 2, "7 to 30": 23}, "modes_that_carry_the_most_heat": [{"branch": 3, "at": "q = (0, 1/3, 0)", "equivalent_wavevectors": 2, "frequency_cm-1": 21, "speed_km_per_s": 3.9, "lifetime_ps": 110, "percent_of_heat": 3.4}, {"branch": 1, "at": "q = (0, 0, 1/11)", "equivalent_wavevectors": 2, "frequency_cm-1": 10, "speed_km_per_s": 2.0, "lifetime_ps": 420, "percent_of_heat": 3.4}, {"branch": 3, "at": "q = (0, 0, 1/11)", "equivalent_wavevectors": 2, "frequency_cm-1": 17, "speed_km_per_s": 3.3, "lifetime_ps": 130, "percent_of_heat": 3.0}, {"branch": 3, "at": "q = (1/15, 1/3, 0)", "equivalent_wavevectors": 4, "frequency_cm-1": 26, "speed_km_per_s": 3.3, "lifetime_ps": 57, "percent_of_heat": 2.2}, {"branch": 3, "at": "q = (1/15, 0, 0)", "equivalent_wavevectors": 2, "frequency_cm-1": 20, "speed_km_per_s": 3.6, "lifetime_ps": 81, "percent_of_heat": 2.2}, {"branch": 1, "at": "q = (1/15, 1/3, 0)", "equivalent_wavevectors": 4, "frequency_cm-1": 14, "speed_km_per_s": 1.9, "lifetime_ps": 160, "percent_of_heat": 2.1}, {"branch": 2, "at": "q = (1/15, 1/3, 0)", "equivalent_wavevectors": 4, "frequency_cm-1": 16, "speed_km_per_s": 1.9, "lifetime_ps": 150, "percent_of_heat": 2.1}, {"branch": 2, "at": "q = (0, 0, 1/11)", "equivalent_wavevectors": 2, "frequency_cm-1": 10, "speed_km_per_s": 1.9, "lifetime_ps": 260, "percent_of_heat": 2.0}], "heat_capacity_weighted_anharmonic_linewidth_percent_of_frequency": 2.3, "cubic_forces_at_classical_thermal_displacements_percent_of_harmonic": 22, "four_phonon_percent_of_heat_carrying_phonons_scattering": 18, "tunnelling_percent_of_conductivity": 5}, "ground_state": {"method": "r²SCAN+rVV10", "program": "dft", "energy_above_hull_meV_per_atom": 29, "magnetic_order": "none"}, "notes_on_the_results": {"notes": ["The conductivity would be 29% higher without four-phonon scattering, and 1% lower in the relaxation-time approximation.", "Our own correction for the longest sound waves, which phono3py's mesh samples poorly, gives 14% of the conductivity.", "Tunnelling isn't calculated again for the mean values without four-phonon scattering, with one isotope of each element and in grains, but is held at 0.14 W/(m K).", "By the fitted force constants, the lowest optical mode at Γ is 29 cm⁻¹, moving the atoms mostly along a, with 52% of its kinetic energy on Cd (39% on Cd1 and 12% on Cd2), 34% on Te and 10% on Se; and the lowest mode of the waves that double the cell, at the zone-boundary point q = (0, 0, 1) ≡ (0, 1, 0), is 20 cm⁻¹, moving the atoms mostly along a, with 51% of its kinetic energy on Cd (33% on Cd1 and 18% on Cd2), 34% on Te and 13% on Se (12% on Se1). Under 40 cm⁻¹ the fit can be off by tens of cm⁻¹, and can hide a weak instability.", "A separate calculation of its harmonic spectrum, by frozen waves, found no imaginary mode at its own wavevectors."]}, "run_times": {"this_property": ["Drawing of randomly displaced supercells: 2 s on 4 vCPUs (AMD EPYC).", "r²SCAN+rVV10 single point, 146 runs: from 8 s (30 atoms, 8 k-points) to 50 s (50 atoms, 16 k-points) on 16 vCPUs (AMD EPYC), summing to 47 min.", "r²SCAN DFPT permittivity and Born charges with their ground state (10 atoms, 80 k-points, further k-points of its own for the field's response): 2.6 min on 4 vCPUs (Intel Xeon 6975P-C).", "phono3py and FourPhonon, phonon Boltzmann transport with three-phonon scattering and randomly sampled four-phonon processes, after a fit of force constants to given forces (10 atoms, 990 three-phonon q-points): 4.3 min on 16 vCPUs (AMD EPYC).", "Together these used 14 vCPU-hours."]}}